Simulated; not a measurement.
{"formula": "TaB2", "space_group": "P6/mmm", "property": "the elastic constants, and the bulk, shear and Young's moduli", "method": {"name": "small strains, starting from the crystal as relaxed in RPBE", "program": "our DFT code", "run_in": "RPBE", "as_run": ["Our DFT code strained the relaxed crystal, in RPBE."], "in_general": "The cell is strained slightly along each independent direction, its atoms are relaxed, and the elastic constants are read from the stresses, in the ground state's own method and magnetic order. The moduli are Hill's means for a dense polycrystal at 0 K. They say how a perfect crystal gives at first, and nothing of when it yields or breaks. Our DFT code, VASP or ABINIT gives the forces and stresses, and our own scripts fit the constants to them. Outside our DFT code they also relax the atoms, and they correct VASP's stress for its cutoff."}, "notes": ["Our DFT code strained the relaxed crystal, in RPBE."], "structure": {"cell": {"a": 3.115, "c": 3.34}, "sites": [["Ta", "1a", 0, 0, 0], ["B", "2d", "1/3", "2/3", 0.5]], "relaxed_in": "RPBE", "starting_structure": "a measured one from the Crystallography Open Database"}, "values": {"bulk_modulus_in_GPa": 294, "shear_modulus_in_GPa": 188, "Young's_modulus_in_GPa": 464}, "notes_on_the_results": {"notes": ["Elastic constants in GPa (atoms relaxed under strains of about 2%, x along a and y in the plane of a and b): C₁₁ = 575, C₁₂ = 140, C₁₃ = 200, C₃₃ = 424, C₄₄ = 197.", "A polycrystal, by Hill's mean: bulk modulus 294 GPa, shear modulus 188 GPa, Young's modulus 464 GPa, Poisson's ratio 0.24."]}, "run_times": {"this_calculation": ["Our DFT code, RPBE relaxation in a fixed cell for the elastic constants, 2 runs (3 atoms, 12,672 k-points, 1 step): 4 to 11 s each on 4 vCPUs (Intel Xeon).", "Our DFT code, RPBE relaxation in a fixed cell for the elastic constants, 2 runs (3 atoms, 12,672 k-points, 3 steps): 12 s each on 16 vCPUs.", "Together these used 7.4 vCPU-minutes."]}}